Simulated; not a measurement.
{"formula": "Ag2HgGeSe3S", "space_group": "Cm", "property": "band gap", "method": {"name": "HSE06, without phonons or spin–orbit coupling, but for the values that name the coupling", "program": "dft", "known_error": "In our tests on 80 compounds of Cu or Ag, HSE06 missed the measured gap by 0.35 eV on average, and was usually too narrow."}, "notes": ["The change that spin–orbit coupling makes to the gap is from HSE06 made self-consistent with it.", "The remaining notes are on the crystal's structure and ground state.", "The ground state's two gaps alone don't show whether spin–orbit coupling has inverted the bands."], "caution": "The crystal's structure or ground state is in some doubt; see the notes after the results.", "values": {"band_gap_eV": 0.83, "gap_type": "direct", "valence_top_at": "Γ", "conduction_bottom_at": "Γ", "least_direct_gap_eV": 0.83, "band_gap_with_spin_orbit_eV": 0.8, "least_direct_gap_with_spin_orbit_eV": 0.8}, "structure": {"cell": {"a": 8.222, "b": 8.218, "c": 7.162, "beta": 124.41}, "sites": [["Ag", "4b", 0, 0.2248, 0], ["Hg", "2a", 0.5645, 0, 0.491], ["Ge", "2a", 1.0341, 0, 0.4804], ["Se", "2a", 0.6822, 0, 0.2178], ["Se", "4b", 0.1244, 0.2282, 0.7251], ["S", "2a", 0.1595, 0, 0.2761]], "relaxed_in": "r²SCAN+rVV10", "starting_structure": "a calculated one from the Open Quantum Materials Database"}, "ground_state": {"method": "r²SCAN+rVV10", "program": "dft", "energy_above_hull_meV_per_atom": 24, "band_gap_eV": 0.3, "band_gap_with_spin_orbit_eV": 0.28, "magnetic_order": "none"}, "notes_on_the_results": {"notes": ["The remaining notes are on the crystal's structure and ground state.", "The crystal's relaxation moved far from the starting structure."]}, "run_times": {"this_property": ["HSE06 single point with band energies, 6 runs (8 atoms): from 29 s (45 k-points, bands at 2 k-points) to 44 s (60 k-points, bands at 5 k-points) on 16 vCPUs, summing to 3.6 min.", "HSE06 single point, 3 runs (8 atoms): from 35 s (45 k-points) to 76 s (75 k-points) on 16 vCPUs (AMD EPYC), summing to 2.8 min.", "HSE06+SOC single point (8 atoms, 60 k-points): 2.4 min on 16 vCPUs (AMD EPYC).", "HSE06+SOC single point with band energies (8 atoms, 60 k-points, bands at 5 k-points): 4.5 min on 32 vCPUs (Intel Xeon).", "Together these used 4.7 vCPU-hours."]}}